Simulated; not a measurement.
{"formula": "CrGeTe3", "space_group": "R-3", "property": "magnetocrystalline anisotropy and orbital moments", "method": {"name": "r²SCAN with spin–orbit coupling, in the projected form, by second variation", "program": "dft", "known_error": "On insulators with first-row d³ or high-spin d⁵ ions in our tests, it missed the measured anisotropy by up to 0.35 meV per magnetic atom. On eight of those in the DFT code, second variation missed by up to 0.13 meV, which was half of that crystal's measured value, and gave the wrong sign for one with a tiny anisotropy. r²SCAN has no unique form for spins that can tilt. On 60 random magnets with small cells, in the DFT code but with older PAW data and coarser k-meshes, the spin–orbit part in its multicollinear form, which we trust less, differed from the projected form's by a median of 21%, and had the other sign for 6. In the projected form, second variation came within 10% of self-consistent runs for 56 of the 58 of those that had both."}, "notes": ["The anisotropy is for 0 K, and includes the dipolar energy. We haven't tested the orbital moments against measurements.", "The remaining notes are on the crystal's structure and ground state.", "Without a U, the gap in r²SCAN+rVV10 of a compound with moments on an open d shell can be several times too narrow.", "With spin–orbit coupling a gap in r²SCAN+rVV10 is usually too narrow, so it needn't be nearer the real one than the gap without.", "r²SCAN+rVV10 can choose the wrong magnetic order, or give one to a crystal that really has none."], "caution": "Some of these results are doubtful; see the notes after them.", "structure": {"cell": {"a": 6.875, "c": 20.771}, "sites": [["Cr", "6c", 0, 0, 0.1658], ["Ge", "6c", 0, 0, 0.4427], ["Te", "18f", -0.0029, 0.3671, 0.583]], "relaxed_in": "r²SCAN+rVV10", "starting_structure": "a measured one from the Crystallography Open Database"}, "values": {"anisotropy_constant_MJ_per_m3": 0.01, "anisotropy_energy_meV_per_magnetic_atom": 0.009, "easy_axis": "c", "direction_is_clear_of_the_known_error": false, "spin_magnetisation_T": 0.25, "orbital_moments_μB": {"spins along c": {"Cr": 0.003, "Te": 0.006}, "spins along a": {"Cr": 0.032, "Te": 0.014}}}, "measured": ["The measured direction of the moments is along c, at 2 K, by magnetometry, on a single crystal (Liu and Petrovic, arXiv:1901.02876, 2019).", "A measured direction is that of the real order, which may not be the calculated one, and can change with temperature.", "Measured: net moment 0.6 μB/atom (roughly, at 2 K, by SQUID magnetometry, on a single crystal).", "Measured: saturation moment per atom 0.6 μB (layered van der Waals honeycomb, single crystal, 2 K, isothermal magnetization)."], "ground_state": {"method": "r²SCAN+rVV10", "program": "dft", "energy_above_hull_meV_per_atom": 0, "magnetic_order": "ferromagnetic"}, "notes_on_the_results": {"notes": ["Spin–orbit coupling is added to the collinear state by second variation. In r²SCAN the spin moments within atomic spheres are Cr 3.18, Ge 0.03, Te −0.09 μB. Without spin–orbit coupling, and on a rough k-mesh, the gap is about 0.8 eV.", "The easy axis comes out as c. Spins at right angles to it, along a, cost 0.0090 meV per magnetic atom more, so K = 0.0101 MJ/m³, to within about 0.0254 from the k-points and their smearing. K is too near its error, so which direction is easier isn't settled.", "In meV per magnetic atom, the energy along a less that along c is made of +0.0329 from spin–orbit coupling in second variation and −0.0239 from the dipolar fields between the atoms (without a sample's shape). Half the change in each element's spin–orbit energy is Cr +0.1519, Ge −0.0114, Te −0.1151. That splits what two elements cause together equally between them, and would add up to the first part if second order were exact.", "Orbital moments are means over a site's atoms, projected on orthogonalised (Löwdin) atomic orbitals, in second variation, and positive where parallel to the atom's spin.", "The anisotropy field 2|K|/M would be 0.103 T and the hardness 0.46, but no field, magnetic hardness or energy product is given as a value, since K's sign isn't settled.", "The elements' parts nearly cancel, so second variation may be far off a self-consistent result.", "The dipolar part is summed over the spin density of the run without spin–orbit coupling. It leaves out each atom's field on itself, taking an atom to be all the points that lie nearest to it. With touching spheres as the atoms, it would be −0.0250 meV per magnetic atom, in place of −0.0239.", "In its projected form, r²SCAN sees the spin density only along the direction that is being tested, so a tilt of the spins away from that direction has no exchange field.", "The finest k-mesh has 512 points, with a smearing of 0.05 eV. The directions are compared by their free energies at that smearing. The PAW data and the cutoff, of 528 eV, are the defaults of the DFT code."]}, "run_times": {"this_property": ["r²SCAN single point (10 atoms, 4×4×4 k-mesh, spin-polarised): 27 s on 4 vCPUs (Intel Xeon).", "NumPy and SciPy, dipolar sum over the spin density: 12 s on 4 vCPUs (Intel Xeon).", "r²SCAN single point with force-theorem magnetic anisotropy, continued from the converged state (10 atoms, 4×4×4 k-mesh, 8×8×8 k-mesh for the non-self-consistent bands, spin-polarised): 5.0 min on 4 vCPUs (Intel Xeon).", "Together these used 23 vCPU-minutes."]}}